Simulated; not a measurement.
{"formula": "Ba4YRu3O12", "space_group": "Cm", "property": "band gap", "method": {"name": "HSE06, without phonons or spin–orbit coupling", "program": "dft", "known_error": "In our one test on a magnet of a 4d or 5d metal HSE06's gap was about 2 eV wider than the measured one, and in 44 magnetic insulators of 3d metals it missed by 0.7 eV on average."}, "notes": ["Whether the gap is direct is judged in the zone of the magnetic cell, which is twice as large as the crystal's primitive cell and folds its bands.", "The remaining notes are on the crystal's structure and ground state.", "The crystal's structure is within 0.1 Å of space group C2/m.", "r²SCAN can choose the wrong magnetic order, or give one to a crystal that really has none."], "caution": "Some of these results are doubtful; see the notes after them.", "values": {"band_gap_eV": 1.62, "gap_type": "indirect, but nearly direct", "least_direct_gap_eV": 1.63}, "structure": {"cell": {"a": 10.228, "b": 5.876, "c": 10.216, "beta": 108.63}, "sites": [["Ba", "2a", 0, 0, 0], ["Ba", "2a", 0.1566, 0, 0.4605], ["Ba", "2a", 0.414, 0, 0.243], ["Ba", "2a", 0.5739, 0, 0.7069], ["Y", "2a", 0.2866, 0, 0.8531], ["Ru", "2a", 0.6956, 0, 0.0932], ["Ru", "2a", 0.7858, 0, 0.3516], ["Ru", "2a", 0.8778, 0, 0.6128], ["O", "2a", 0.073, 0, 0.7093], ["O", "2a", 0.5, 0, 0.9974], ["O", "2a", 0.6786, 0, 0.49], ["O", "2a", 0.895, 0, 0.2155], ["O", "4b", 0.1664, 0.2639, 0.2288], ["O", "4b", 0.2304, 0.2646, 0.9782], ["O", "4b", 0.3431, 0.2644, 0.727], ["O", "4b", 0.4079, 0.2694, 0.4763]], "relaxed_in": "r²SCAN", "starting_structure": "a guess, made by putting other elements into another crystal's structure, and relaxing or resizing it with learned potentials"}, "ground_state": {"method": "r²SCAN", "program": "dft", "energy_above_hull_meV_per_atom": 5, "band_gap_eV": 0.4, "magnetic_order": "antiferromagnetic"}, "notes_on_the_results": {"notes": ["HSE06 can hold up moments and open a false gap in a compound of a 4d or 5d metal that is really a metal, as many ruthenates and molybdates are.", "The remaining notes are on the crystal's structure and ground state.", "The crystal's relaxation began in space group R-3m with 20 atoms in the primitive cell, and didn't keep that symmetry.", "The ground state leaves out spin–orbit coupling, which is strong on Ru, and can change or remove the moments, and with them the order and any gap."]}, "run_times": {"this_property": ["HSE06 single point with band energies (40 atoms, 12 k-points, bands at 4 k-points, spin-polarised): 95 s on 32 vCPUs (AMD EPYC)."]}}